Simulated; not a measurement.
{"material": "amorphous SiO₂/largely crystalline HfO₂ with an oxide layer of 50% Ag and 50% Mg", "family": "dipole layers between amorphous silica and largely crystalline hafnia", "design": {"dopant": "Mg", "codopant": "Ag", "share": 50}, "added_cations_1e14_per_cm2": {"Ag": 3.63, "Mg": 3.63}, "method": "Learned potentials made this structure. NEP89 quenched the two films, and PET-MAD relaxed them, and then, with every mass set to 25 u, melted the middle of the stack at 5000 K, held it at 3200 K for 4.5 ps, cooled it to 1400 K in 9 ps and then to 100 K, and relaxed it. r²SCAN at 500 eV (PAW, Γ point, dipole correction) then relaxed it for up to 12 steps, towards 0.12 eV/Å. Atoms tagged 0 stayed where the potentials put them, and those tagged 2 moved as one body. The undoped stacks' and crystalline oxides' values were calculated beforehand in the DFT code, with the same PAW files. A threshold shift is the vacuum step of a blank, which is the same stack with a layer of HfO₂, less this stack's.", "check_against_measurements": "This method missed its check: for six elements, differences between mean shifts were 0.32 V off, where 0.25 was allowed and predicting no change gives 0.44. That supports a large change's direction, and not its size. The other quantities are unchecked. No measured shift was compared for Ag.", "limits": "There is no silicon channel, gate metal or fixed charge, and the layer was put at the interface by hand. The potentials have no explicit long-range electrostatics. PET-MAD's energies favour large dipoles more than r²SCAN's do, so it probably exaggerates differences between layers. The slab's free faces can set its gap. The melt's height is fixed by an assumed volume for each oxide, which the added thickness mostly repeats.", "note": "This is one small glass. Its step scatters from glass to glass by 0.6 to 1.2 V, depending on the layer, so only the mean of many is a prediction. A state's shares are as the DFT code divides it among the atoms, and another division would give other shares.", "zero_of_the_shifts": "The blank only adds HfO₂ to HfO₂, which should shift nothing, yet its vacuum step lies 0.26 ± 0.05 V from that of the stack with no layer, for an unknown cause. So the zero of these shifts is unsure by about that much, and those from the blank were mostly more negative than the measured ones.", "threshold_shift_of_all_cells_V": {"mean": -0.776, "standard_error": 0.081, "cells": 123, "mean_from_the_stack_with_no_layer": -0.506}, "r2SCAN": {"vacuum_step_hafnia_less_silica_eV": -0.763, "slab_gap_eV": 2.489, "highest_filled_state_shares": {"O": 0.41, "Si": 0.0, "Hf": 0.04, "Mg": 0.0, "Ag": 0.55}, "lowest_empty_state_shares": {"O": 0.39, "Si": 0.01, "Hf": 0.08, "Mg": 0.0, "Ag": 0.52}, "threshold_shift_V": -1.181, "largest_force_left_eV_per_angstrom": 0.072, "dopants": {"Ag": {"effective_coordination_number": 2.96, "oxygen_bond_angstrom": 2.278, "share_of_its_oxygens_on_Si": 0.09, "share_of_its_oxygens_on_Hf": 1.0}, "Mg": {"effective_coordination_number": 4.56, "oxygen_bond_angstrom": 2.045, "share_of_its_oxygens_on_Si": 0.47, "share_of_its_oxygens_on_Hf": 0.76}}, "Si_O_Si_bridges": 42, "oxygens_on_one_Si": 12, "O_O_bonds": 0}, "structure_from_the_learned_potentials": {"cell_angstrom": [10.5, 10.5, 28.0], "elements": "O O O O O Si Si O Si Si Si Si O O O O O O Si O O O Si O Si Si O Si Si O O O O O O Si O O O O Si O O O O Si Si Si O O O Si Si Si O O O O O O O Si O O O Si O O Si Si O O Hf Hf O Hf Hf O Hf O O O O O Hf O O O O Hf O O Hf Hf Hf Hf Hf O Hf O O Hf Hf O O O O O O O O Hf O O Hf O Hf O O O O O Hf O O Hf O O O O O Hf O O O O Hf O Hf O O O Hf O Mg O O Ag Mg Ag Mg O Ag Mg O O Ag O", "tags": "11100010101011010011110001001100010111001110101101010011110111000111000021212112221112111112212111112221211122222222222121111112212221112112122211111111111111", "positions_angstrom": [[7.422, 0.77, 10.085], [1.54, 7.687, 10.026], [10.416, 9.862, 16.968], [3.056, 2.138, 5.382], [9.836, 2.84, 7.675], [6.588, 8.017, 8.632], [0.007, 9.764, 15.33], [6.633, 6.939, 7.427], [2.583, 8.961, 9.988], [5.746, 5.693, 6.939], [9.599, 7.894, 13.275], [9.728, 3.36, 6.12], [9.506, 9.821, 10.502], [3.589, 1.694, 13.645], [7.892, 8.933, 8.477], [1.74, 10.039, 10.825], [4.562, 0.267, 6.549], [6.863, 2.815, 7.615], [6.975, 7.136, 11.732], [5.565, 0.788, 12.029], [6.916, 2.911, 12.057], [6.699, 7.34, 10.125], [1.737, 2.535, 6.216], [1.404, 1.349, 7.292], [3.181, 6.99, 6.795], [1.978, 6.303, 9.327], [0.522, 5.616, 8.624], [4.098, 9.515, 7.416], [0.266, 10.042, 11.459], [3.346, 7.375, 13.182], [2.936, 9.624, 8.568], [5.341, 8.984, 8.305], [10.031, 4.957, 6.246], [0.398, 1.033, 12.198], [1.696, 6.51, 6.394], [0.455, 2.428, 11.209], [3.913, 8.65, 10.854], [1.455, 5.632, 12.276], [3.284, 7.019, 8.43], [5.412, 4.876, 8.301], [4.277, 8.389, 12.4], [0.533, 1.732, 9.753], [9.978, 6.339, 13.612], [1.871, 3.975, 6.984], [3.708, 4.368, 12.746], [6.883, 3.196, 6.02], [2.502, 4.549, 11.68], [4.85, 0.655, 13.501], [3.531, 8.483, 6.293], [9.81, 3.442, 11.41], [0.426, 2.668, 5.26], [0.976, 5.683, 13.812], [5.512, 3.273, 8.415], [0.095, 1.511, 8.247], [8.333, 7.868, 12.296], [5.072, 6.92, 15.371], [2.763, 5.186, 10.199], [9.451, 8.639, 14.741], [6.562, 4.777, 5.89], [5.827, 7.991, 12.49], [1.92, 3.05, 11.512], [8.48, 10.246, 9.299], [9.449, 0.382, 8.15], [4.343, 6.039, 6.215], [8.344, 2.953, 5.412], [6.437, 1.774, 11.01], [5.545, 2.619, 9.904], [7.014, 5.605, 12.233], [0.892, 5.282, 7.086], [4.426, 1.811, 6.173], [4.299, 2.592, 7.596], [5.72, 2.302, 5.325], [7.117, 1.871, 22.31], [10.446, 3.024, 18.631], [1.864, 0.728, 22.73], [0.304, 8.4, 18.628], [3.616, 1.878, 22.31], [5.152, 9.655, 18.911], [3.264, 3.439, 14.761], [1.861, 5.981, 22.738], [0.114, 3.131, 20.731], [8.864, 8.421, 22.679], [5.283, 4.023, 18.953], [9.032, 9.414, 19.086], [5.481, 0.096, 17.098], [5.369, 0.727, 22.733], [1.922, 1.9, 15.556], [1.7, 6.504, 14.992], [1.549, 1.793, 18.462], [7.142, 3.327, 18.625], [0.272, 4.17, 16.847], [0.112, 5.656, 20.923], [3.612, 7.131, 22.307], [2.275, 0.55, 17.174], [8.865, 9.789, 21.201], [5.094, 5.441, 16.773], [8.604, 0.436, 17.812], [7.292, 9.716, 16.827], [10.366, 2.794, 15.318], [8.892, 3.53, 14.31], [8.862, 5.979, 22.74], [0.113, 1.874, 22.31], [5.366, 9.792, 21.204], [3.982, 1.481, 17.472], [5.364, 5.983, 22.737], [1.974, 9.62, 18.779], [6.789, 1.582, 17.668], [1.739, 4.358, 19.044], [7.117, 0.406, 20.912], [5.364, 3.17, 22.684], [8.865, 3.166, 22.693], [1.863, 9.795, 21.201], [1.861, 8.422, 22.673], [0.113, 8.382, 20.72], [7.115, 7.128, 22.31], [0.113, 0.409, 20.915], [8.864, 4.538, 21.218], [7.124, 3.129, 20.731], [5.36, 8.424, 22.679], [1.248, 4.117, 14.292], [3.615, 8.383, 20.721], [8.87, 4.385, 19.077], [1.597, 5.664, 17.488], [3.09, 6.949, 16.935], [3.779, 9.404, 16.658], [3.25, 7.886, 15.147], [1.868, 7.08, 19.021], [7.119, 8.378, 20.723], [3.613, 5.656, 20.924], [4.05, 9.701, 13.409], [3.618, 0.409, 20.917], [5.364, 4.544, 21.215], [1.866, 3.169, 22.685], [5.664, 0.642, 14.899], [8.85, 1.788, 19.245], [6.942, 4.646, 17.012], [0.112, 7.13, 22.307], [5.18, 6.782, 18.32], [3.71, 8.122, 18.585], [8.863, 0.723, 22.731], [10.433, 6.933, 17.35], [7.116, 5.655, 20.923], [1.861, 4.542, 21.214], [3.616, 3.131, 20.728], [3.427, 3.082, 18.685], [1.63, 9.514, 15.076], [0.222, 8.863, 12.581], [7.172, 2.315, 14.872], [8.439, 4.117, 12.481], [7.21, 7.714, 18.57], [5.655, 4.356, 12.954], [3.268, 4.341, 16.697], [7.055, 7.865, 15.632], [1.791, 0.71, 13.86], [5.136, 4.044, 14.896], [9.581, 1.981, 16.939], [8.634, 5.893, 16.989], [10.272, 0.719, 14.679]]}, "structure_after_r2SCAN": {"cell_angstrom": [10.5, 10.5, 28.0], "elements": "O O O O O Si Si O Si Si Si Si O O O O O O Si O O O Si O Si Si O Si Si O O O O O O Si O O O O Si O O O O Si Si Si O O O Si Si Si O O O O O O O Si O O O Si O O Si Si O O Hf Hf O Hf Hf O Hf O O O O O Hf O O O O Hf O O Hf Hf Hf Hf Hf O Hf O O Hf Hf O O O O O O O O Hf O O Hf O Hf O O O O O Hf O O Hf O O O O O Hf O O O O Hf O Hf O O O Hf O Mg O O Ag Mg Ag Mg O Ag Mg O O Ag O", "tags": "11100010101011010011110001001100010111001110101101010011110111000111000021212112221112111112212111112221211122222222222121111112212221112112122211111111111111", "positions_angstrom": [[7.372, 0.758, 10.065], [1.508, 7.703, 9.986], [10.158, 9.96, 16.822], [3.056, 2.138, 5.382], [9.836, 2.84, 7.675], [6.588, 8.017, 8.632], [-0.218, 9.834, 15.195], [6.633, 6.939, 7.427], [2.558, 8.967, 9.975], [5.746, 5.693, 6.939], [9.472, 7.915, 13.183], [9.728, 3.36, 6.12], [9.474, 9.833, 10.472], [3.426, 1.681, 13.538], [7.892, 8.933, 8.477], [1.719, 10.039, 10.824], [4.562, 0.267, 6.549], [6.863, 2.815, 7.615], [6.874, 7.121, 11.699], [5.44, 0.756, 11.953], [6.81, 2.874, 12.049], [6.621, 7.324, 10.1], [1.737, 2.535, 6.216], [1.404, 1.349, 7.292], [3.181, 6.99, 6.795], [1.969, 6.316, 9.312], [0.522, 5.616, 8.624], [4.098, 9.515, 7.416], [0.23, 10.035, 11.421], [3.196, 7.364, 13.082], [2.936, 9.624, 8.568], [5.341, 8.984, 8.305], [10.031, 4.957, 6.246], [0.339, 1.032, 12.145], [1.696, 6.51, 6.394], [0.392, 2.426, 11.175], [3.895, 8.633, 10.808], [1.322, 5.67, 12.167], [3.284, 7.019, 8.43], [5.412, 4.876, 8.301], [4.189, 8.361, 12.362], [0.553, 1.727, 9.737], [9.819, 6.354, 13.498], [1.871, 3.975, 6.984], [3.592, 4.414, 12.725], [6.883, 3.196, 6.02], [2.408, 4.586, 11.644], [4.689, 0.656, 13.41], [3.531, 8.483, 6.293], [9.695, 3.399, 11.333], [0.426, 2.668, 5.26], [0.816, 5.712, 13.696], [5.512, 3.273, 8.415], [0.095, 1.511, 8.247], [8.225, 7.894, 12.185], [4.85, 6.916, 15.276], [2.756, 5.199, 10.176], [9.258, 8.68, 14.617], [6.562, 4.777, 5.89], [5.73, 7.942, 12.492], [1.826, 3.089, 11.494], [8.452, 10.259, 9.282], [9.449, 0.382, 8.15], [4.343, 6.039, 6.215], [8.344, 2.953, 5.412], [6.36, 1.741, 10.991], [5.505, 2.61, 9.884], [6.91, 5.586, 12.173], [0.892, 5.282, 7.086], [4.426, 1.811, 6.173], [4.299, 2.592, 7.596], [5.72, 2.302, 5.325], [6.814, 2.004, 22.125], [10.171, 3.142, 18.456], [1.561, 0.86, 22.544], [0.017, 8.5, 18.456], [3.313, 2.01, 22.124], [4.875, 9.76, 18.767], [3.085, 3.447, 14.683], [1.558, 6.114, 22.552], [-0.19, 3.264, 20.546], [8.561, 8.554, 22.493], [4.992, 4.14, 18.705], [8.753, 9.544, 18.914], [5.231, 0.166, 16.956], [5.065, 0.86, 22.547], [1.695, 1.946, 15.41], [1.505, 6.549, 14.881], [1.289, 1.913, 18.28], [6.887, 3.412, 18.459], [0.017, 4.268, 16.668], [-0.192, 5.789, 20.737], [3.308, 7.264, 22.122], [2.025, 0.625, 17.047], [8.561, 9.921, 21.015], [4.849, 5.468, 16.747], [8.334, 0.544, 17.642], [7.04, 9.791, 16.685], [10.156, 2.86, 15.169], [8.689, 3.643, 14.214], [8.558, 6.112, 22.555], [-0.19, 2.007, 22.125], [5.062, 9.925, 21.019], [3.73, 1.566, 17.298], [5.06, 6.116, 22.551], [1.691, 9.725, 18.613], [6.521, 1.672, 17.499], [1.44, 4.478, 18.87], [6.813, 0.539, 20.727], [5.06, 3.302, 22.499], [8.561, 3.298, 22.507], [1.56, 9.928, 21.016], [1.557, 8.555, 22.488], [-0.19, 8.515, 20.535], [6.811, 7.261, 22.124], [-0.19, 0.542, 20.729], [8.56, 4.671, 21.032], [6.82, 3.262, 20.546], [5.057, 8.556, 22.494], [1.072, 4.149, 14.152], [3.311, 8.516, 20.536], [8.592, 4.503, 18.886], [1.32, 5.775, 17.314], [2.879, 6.997, 16.821], [3.548, 9.459, 16.516], [3.07, 7.918, 15.04], [1.577, 7.196, 18.843], [6.815, 8.511, 20.537], [3.31, 5.788, 20.739], [3.946, 9.671, 13.355], [3.314, 0.542, 20.731], [5.06, 4.676, 21.029], [1.562, 3.301, 22.499], [5.494, 0.685, 14.801], [8.552, 1.913, 19.07], [6.719, 4.705, 16.841], [-0.191, 7.263, 22.121], [4.944, 6.889, 18.219], [3.454, 8.211, 18.441], [8.559, 0.855, 22.545], [10.166, 7.042, 17.158], [6.812, 5.788, 20.738], [1.558, 4.674, 21.028], [3.312, 3.264, 20.542], [3.12, 3.176, 18.498], [1.41, 9.585, 14.977], [0.145, 8.842, 12.52], [6.933, 2.486, 14.925], [8.312, 4.11, 12.364], [7.029, 7.742, 18.391], [5.546, 4.355, 12.952], [3.003, 4.406, 16.558], [6.765, 7.964, 15.484], [1.625, 0.75, 13.777], [4.962, 3.987, 14.858], [9.342, 2.072, 16.78], [8.407, 5.962, 16.716], [10.025, 0.778, 14.54]]}, "run_times": ["melt and quench of 2 cells with the learned potential PET-MAD, 64 runs (158 atoms): 2,712 to 5,168 s each on 4 vCPUs (AMD EPYC, Intel Xeon).", "r²SCAN relaxation, 124 runs (158 atoms): 103 to 993 s each on 16 vCPUs (AMD EPYC, Intel Xeon).", "HSE06 single point, 3 runs (158 atoms): 887 to 1,082 s each on 16 vCPUs (Intel Xeon)."]}